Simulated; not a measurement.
{"property": "capture of carriers at a defect's level", "host": "α-Al₂O₃", "formula": "Al2O3", "space_group": "R-3c", "defect": "Si on a site of Al next to Zn on a site of Al", "symbol": "Si_Al–Zn_Al", "level": "(+2/+1)", "series": ["Capture at the levels of Si_Al–Zn_Al in α-Al₂O₃", "Capture at the (+2/+1) level of Si_Al in α-Al₂O₃, alone and with a neighbouring defect", "Capture at the (+2/+1) level of Zn_Al in α-Al₂O₃, alone and with a neighbouring defect"], "method": "Every value is calculated by DFT, and not measured, in our plane-wave PAW DFT code. Each is under its method's name: the screened hybrid HSE06; DD-r²SCAN, which is r²SCAN with a share of 1/ε∞ = 0.322 of unscreened exact exchange; the middle-range hybrid HISS; or plain r²SCAN, whose gap is too narrow. The cell has 190 sites, on r²SCAN's lattice, with one mean-value k-point and smooth cutoffs centred on 510 eV (HSE06 and HISS) and 540 eV (DD-r²SCAN and r²SCAN). Each charge's start came from a search of many sites, shapes and spins in r²SCAN and HSE06, on an earlier build. HSE06 relaxed those starts. To find two states that a downhill path joins, one charge's structure is then given the other charge and relaxed. Each method relaxed both states at those spins, and followed each along the line through the minima, with closed shells kept unpolarised. Lower electronic states were searched for at both minima's structures, and not at the other points. The points take a looser SCF tolerance than the default, which moved a test's energy by under 0.2 meV. Where the carrier leaves its orbital on the defect, the difference of the two curves is extended as a straight line. Levels have Kumagai and Oba's correction (Phys. Rev. B 89, 195205), and count from that method's own band edges. The ions beyond the cell are added, as a second vibration that a point charge displaces, to the relaxation energies, Huang–Rhys factors, light, barriers and cross-sections. Cross-sections follow Alkauskas, Yan and Van de Walle (Phys. Rev. B 90, 075202), on each method's anharmonic curves. All take HSE06's electron–phonon coupling with the bands within 26 meV of the edge, uncorrected for the cell's charge, and a point charge's Sommerfeld factor at HSE06's harmonic mean mass. That analysis is by our own code. There is no spin–orbit coupling, dispersion term, vibrational entropy or narrowing of the gap by vibrations.", "lab_check": {"result": "This kind missed most of the marks that were set before it was compared with measurements. Only its levels passed. The figures are HSE06's, mostly for Si, Ge and GaN, and no gate oxide or silicon nitride was checked.", "levels": "Passed in HSE06 and DD-r²SCAN, and missed in the other two. 55 of 57 were found, and missed by 0.13 eV on average (10% of the gap), and by up to 0.67. DD-r²SCAN's missed by 0.13, HISS's by 0.18 and r²SCAN's by 0.28. Differences within a host missed by 0.14 eV, which is 90% of their mean size, though those over 0.2 eV had the right sign in 93% of pairs. The only three in oxides (Ga₂O₃ and ZnO) were all about 0.4 eV too shallow (34 to 71% of their depth). HSE06's gaps of GaN and AlN are 8% too narrow, and the other hybrids' 5 to 16% too wide. Oxides' gaps may be further off.", "relaxation_energies": "Missed. 20 were too large by 0.17 eV on average (53% of the measured mean), as an offset and not a factor, and the other hybrids' were larger still. In GaN about 0.07 eV of that comes from how the measured ones are defined. Changes within a host were good to 28%, and those over 0.1 eV had the right sign in 96% of pairs. Ten phonon energies were 37% too low, largely as they leave out the ions beyond the cell.", "light": "Missed. All 16 energies were too low, by 0.45 eV on average (17%; DD-r²SCAN's missed by 12% and HISS's by 11%) and by up to 1.3 in ZnO, though changes over 0.2 eV within a host all had the right sign. Ten widths in GaN were within 11% on average, but their order was unreliable.", "cross_sections": "Missed badly. 30 of 44 got a value. The 16 that release under three times their relaxation energy were off by a median factor of 10, and by up to 10⁵. The other 14 were off by a median factor of about 6,000, and by up to 10¹⁰ or more, nearly all too low, as were all 7 at attractive centres.", "barriers": "Missed. The cross-sections' own had a value for only 11, which missed by 0.02 eV on average, or as much as their size. Of the 16 classical barriers on the curves, 8 were under 0.1 eV, and the rest were 0.12 to 2.3 eV. So a high barrier or a small cross-section here doesn't show that the real capture is slow."}, "known_error": "A random sample, of 69 levels of 25 defects, was repeated in HSE06 in a cell about twice as large, at one k-point. In gaps over 2 eV the levels moved by 0.3% of the gap on average, the relaxation energies by 1.5% of their mean and the barriers by 5% of theirs. In narrower gaps those were 1.3%, 7% and 27%, the last mostly in a few cases. Cross-sections typically moved under twofold, but at worst by over 10⁵ (in Ge). By the later, fuller set of those repeats, about one in nine distances between the minima, and one in seven Huang–Rhys factors, moved by 10% or more. Searching 26 crossings in all coordinates changed their barriers by about 20% of their mean, and lowered 5 by over 0.1 eV. In a small cell, VASP's HSE06 repeated 172 sums of the two relaxation energies to 0.3% of their mean in the wider gaps, and to 0.5% in the narrower. In one more it ended in another electronic state, and was 55% higher. A barrier that rests on an extended curve is rough. Searching 61 defects again, with three times the random moves, found a lower state at 7 of their 183 stable charges (4%).", "definitions": "Q is the mass-weighted distance along the straight line from the higher charge's minimum (x = 0) to the lower's (x = 1). A charge's relaxation energy is its energy at the other's structure above its own minimum. Its phonon energy is from the cell's curvature along Q about that minimum, and its Huang–Rhys factor counts the phonons in its relaxation. A barrier on the curves is the least classical energy at which the two states meet, with the carrier at its band's edge. Tunnelling or a crossing off the line can make a real activation energy far lower, and a repulsive centre's field adds to it. Marcus's is (released − λ)²/4λ, for the mean relaxation energy λ, where the two are within twofold. A capture is inverted if it releases more than the final charge's relaxation energy. Light's energies are vertical ones, between the level and that band's edge. They're given where they lie in the gap and both charges keep the carrier on the defect, and don't show that it glows. A width is at half height, for a Gaussian. It takes one vibration along the line for all those in the cell, and so is narrower than they would give wherever soft and stiff ones both take part. A cross-section is for direct capture by many phonons alone, into one final structure, and is the coefficient over √(3kT/m), with the density-of-states mass. It leaves out capture through excited or hydrogen-like states, other vibrations, Auger capture and light, so a real one can be far larger. The carrier is taken to be in its band, though many oxides trap holes by themselves. A host's atom between the sites, with an empty site beside it, has sometimes just swung aside by about 1 Å, with its bonds whole. A small v is a vacancy.", "notes_with_values_in_HSE06_unless_they_name_another_method": ["Some of these results are doubtful; see the notes after them."], "band_gap_eV": {"HSE06": 8.11, "DD-r²SCAN": 10.15, "HISS": 9.45, "r²SCAN": 7.15}, "level_above_valence_band_eV": {"HSE06": 0.26, "DD-r²SCAN": 1.16, "HISS": 0.63, "r²SCAN": -0.16}, "distance_between_the_minima_u½Å": {"HSE06": 1.18, "DD-r²SCAN": 2.04, "HISS": 1.99, "r²SCAN": 0.78}, "longest_move_of_an_atom_Å": {"HSE06": 0.09, "DD-r²SCAN": 0.16, "HISS": 0.16, "r²SCAN": 0.06}, "part_of_each_relaxation_energy_from_ions_beyond_the_cell_eV": 0.39, "states": [{"charge": 2, "net_spin_μB": 2, "structure_in_HSE06": "One Si lies on a 6-fold site of Al, with 6 O at 1.73 to 1.88 Å. One Zn lies on a 6-fold site of Al, with 6 O at 1.91 to 2.30 Å. Those two atoms are 3.20 Å apart.", "relaxation_is_a_rough_one_from_an_extended_curve_in": "r²SCAN", "relaxation_energy_eV": {"HSE06": 0.75, "DD-r²SCAN": 1.13, "HISS": 1.07, "r²SCAN": 0.57}, "phonon_energy_meV": {"HSE06": 48, "DD-r²SCAN": 46, "HISS": 47, "r²SCAN": 51}, "Huang_Rhys_factor": {"HSE06": 11.0, "DD-r²SCAN": 20.0, "HISS": 18.0, "r²SCAN": 7.1}}, {"charge": 1, "net_spin_μB": 1, "structure_in_HSE06": "One Si lies on a 6-fold site of Al, with 6 O at 1.72 to 1.89 Å. One Zn lies on a 6-fold site of Al, with 6 O at 1.93 to 2.33 Å. Those two atoms are 3.16 Å apart.", "relaxation_energy_eV": {"HSE06": 0.84, "DD-r²SCAN": 1.67, "HISS": 1.65, "r²SCAN": 0.64}, "phonon_energy_meV": {"HSE06": 52, "DD-r²SCAN": 53, "HISS": 54, "r²SCAN": 61}, "Huang_Rhys_factor": {"HSE06": 12.0, "DD-r²SCAN": 28.0, "HISS": 27.0, "r²SCAN": 7.7}}], "electron_capture": {"reaction": "Si_Al–Zn_Al(+2) + e⁻ → Si_Al–Zn_Al(+1)", "centre": "attractive", "energy_released_eV": {"HSE06": 7.85, "DD-r²SCAN": 8.99, "HISS": 8.82, "r²SCAN": 7.31}, "barrier_rests_on_an_extended_curve_in": "HSE06, DD-r²SCAN, HISS and r²SCAN", "barrier_on_the_curves_eV": {"HSE06": "over 2.5", "DD-r²SCAN": "over 2.5", "HISS": "over 2.5", "r²SCAN": "over 2.5"}, "Marcus's_barrier_eV": {"HSE06": "over 2.5", "DD-r²SCAN": "over 2.5", "HISS": "over 2.5", "r²SCAN": "over 2.5"}, "emitted_light_eV": {"HSE06": 7.02, "DD-r²SCAN": 7.32, "HISS": 7.16, "r²SCAN": 6.67}, "its_width_at_0_K_eV": {"HSE06": 0.61, "DD-r²SCAN": 0.77, "HISS": 0.77, "r²SCAN": 0.56}, "absorbed_light_that_frees_the_carrier_eV": {"DD-r²SCAN": 10.13}, "doubts_on_the_cross_section": "In HSE06 the capture releases over three times its relaxation energy, where one vibration gives far too little, and other routes usually take over. An attractive centre often captures much faster through its hydrogen-like states.", "direct_multiphonon_cross_section_at_300_K_cm²": {"HSE06": "under 1e-24", "DD-r²SCAN": "under 1e-24", "HISS": "under 1e-24", "r²SCAN": "under 1e-24"}, "in_HSE06": {"coupling_eV_per_u½Å": 0.0032, "coupling_taken_at": "Si_Al–Zn_Al(+1)", "Sommerfeld_factor_at_300_K": 20.0}}, "hole_capture": {"reaction": "Si_Al–Zn_Al(+1) + h⁺ → Si_Al–Zn_Al(+2)", "centre": "repulsive", "energy_released_eV": {"HSE06": 0.26, "DD-r²SCAN": 1.16, "HISS": 0.63, "r²SCAN": -0.16}, "barrier_on_the_curves_eV": {"HSE06": 0.09, "DD-r²SCAN": 0.0, "HISS": 0.09}, "Marcus's_barrier_eV": {"HSE06": 0.09, "DD-r²SCAN": 0.01, "HISS": 0.1, "r²SCAN": 0.25}, "absorbed_light_that_frees_the_carrier_eV": {"HSE06": 1.1, "DD-r²SCAN": 2.83, "HISS": 2.28, "r²SCAN": 0.48}, "direct_multiphonon_cross_section_at_300_K_cm²": {"HSE06": 3.5e-21, "DD-r²SCAN": 1.4e-19, "HISS": 1.6e-20, "r²SCAN": 1.3e-24}, "its_range_among_the_hybrids_in_decades": 1.6, "in_HSE06": {"coupling_eV_per_u½Å": 0.0028, "coupling_taken_at": "Si_Al–Zn_Al(+2)", "Sommerfeld_factor_at_300_K": 0.0013, "coefficient_at_300_K_cm³_per_s": 2.8e-14, "cross_section_cm²": {"150 K": 3.9e-22, "450 K": 1.1e-20}, "its_activation_energy_near_300_K_eV": 0.08}}, "agreement_between_methods": {"the_level_lies": {"in the gap's lower half": "HSE06, DD-r²SCAN and HISS", "outside the gap": "r²SCAN"}, "the_lower_barrier_on_the_curves_is": {"the hole's": "HSE06, DD-r²SCAN, HISS and r²SCAN"}, "the_electron's_capture_is": {"inverted": "HSE06, DD-r²SCAN, HISS and r²SCAN"}, "the_hole's_capture_is": {"not inverted": "HSE06, HISS and r²SCAN", "inverted": "DD-r²SCAN"}, "range_of_λ_among_the_hybrids_as_percent_of_its_mean": 52}, "atoms_in_HSE06": {"orbital_that_takes_the_carrier": "By Löwdin's projections at x = 0.5 and one k-point, which can make like atoms differ, it has 20% on O9 (mostly p), 19% on O10 (mostly p), 14% on O7 (mostly p), 14% on O8 (mostly p) and 10% on Zn1 (mostly d), and 4% on the half of the atoms that is furthest from the defect.", "bonds_and_near_distances_that_change_most_Å_from_+2_to_+1": ["O10–Zn1 2.053 → 2.161", "O9–Zn1 2.035 → 2.122", "Al6–O9 1.900 → 1.836", "Al5–O10 1.913 → 1.850", "Al4–O7 1.972 → 1.911", "O8–Al3 1.973 → 1.915"], "columns": "atom | place at x = 0, in Å from the defect's middle | move to x = 1, in Å | moments at x = 0 and 1, in μB | Bader charges likewise", "nearest_atoms": ["Si1 | 1.18 -0.69 -0.83 | 0.00 -0.01 0.00 | 0.00 0.00 | 3.31 3.31", "Zn1 | -1.18 0.69 0.83 | -0.01 0.01 -0.09 | 0.17 0.04 | 1.47 1.40", "O1 | 0.58 0.70 -0.01 | 0.01 0.00 -0.01 | 0.01 0.01 | -1.62 -1.62", "O2 | 2.72 -0.78 0.01 | 0.00 0.00 0.00 | 0.00 0.00 | -1.71 -1.71", "O3 | 0.29 -1.97 0.03 | 0.01 -0.01 0.00 | 0.00 0.00 | -1.71 -1.71", "O4 | 1.85 -1.91 -2.04 | 0.00 0.00 0.00 | 0.00 0.00 | -1.71 -1.71", "O5 | -0.26 -0.68 -2.03 | 0.00 -0.01 0.00 | 0.00 0.00 | -1.71 -1.71", "O6 | 1.88 0.53 -2.08 | 0.00 0.00 0.00 | 0.00 0.00 | -1.71 -1.71", "O7 | -2.21 2.13 0.10 | -0.04 0.04 -0.04 | 0.16 0.02 | -1.49 -1.62", "O8 | -2.01 -0.87 0.09 | -0.01 -0.04 -0.02 | 0.15 0.02 | -1.50 -1.62", "O9 | -0.47 1.93 2.28 | 0.00 0.02 0.02 | 0.23 0.01 | -1.46 -1.65", "O10 | -0.56 -0.59 2.30 | 0.03 -0.02 0.02 | 0.22 0.03 | -1.48 -1.65", "O11 | -2.84 0.74 2.42 | 0.01 0.00 -0.03 | 0.60 0.64 | -1.16 -1.13", "Al1 | 1.20 2.06 1.40 | -0.05 0.00 0.04 | 0.00 0.00 | 2.59 2.59", "Al2 | -1.22 0.67 3.64 | 0.03 0.00 -0.07 | 0.01 0.01 | 2.59 2.59", "Al3 | -1.24 -2.08 -1.26 | -0.02 0.00 0.03 | 0.00 0.00 | 2.59 2.59", "Al4 | -3.63 2.06 -1.27 | 0.01 0.01 0.01 | 0.00 0.00 | 2.59 2.59", "Al5 | 1.18 -0.69 3.11 | -0.03 -0.01 -0.01 | 0.00 0.00 | 2.59 2.59", "Al6 | -1.25 3.46 3.10 | 0.02 -0.03 -0.01 | 0.01 0.00 | 2.59 2.59"]}, "curves_in_HSE06": {"columns": "x | Q in u½Å | the cell's energy in eV above its own minimum, of Si_Al–Zn_Al(+2) | of Si_Al–Zn_Al(+1). Brackets mark a point that the curve leaves out, as one charge's electrons are changing their state there or before it, and a dash one that wasn't obtained.", "points": ["-2.51 | -2.96 | 2.612 | –", "-1.86 | -2.20 | 1.409 | –", "-1.24 | -1.46 | 0.608 | (2.038)", "-0.61 | -0.72 | 0.147 | 1.145", "0.00 | 0.00 | 0.000 | 0.441", "0.25 | 0.30 | 0.023 | 0.248", "0.50 | 0.59 | 0.092 | 0.110", "0.75 | 0.89 | 0.203 | 0.028", "1.00 | 1.18 | 0.351 | 0.000", "1.56 | 1.85 | (0.764) | 0.141", "2.16 | 2.55 | – | 0.603", "2.76 | 3.26 | – | 1.405", "3.38 | 3.99 | – | 2.607"]}, "host_crystal": {"primitive_cell_Å": ["-4.7596 0.0000 0.0000", "2.3798 -4.1219 0.0000", "-2.3798 1.3740 4.3321"], "supercell_matrix": [[-2, -3, -1], [0, 2, -1], [3, 0, -1]], "nearest_image_Å": 12.7, "means_over_directions_in_r²SCAN": {"optical_permittivity": 3.1, "static_permittivity": 10.1, "mean_longitudinal_optical_phonon_meV": 108}, "masses_of_one_band_and_valley_in_HSE06": {"electron": {"density_of_states": 0.38, "harmonic_mean": 0.38}, "hole": {"density_of_states": 2.1, "harmonic_mean": 0.9}}}, "notes_on_the_results": {"notes_with_values_in_HSE06_unless_they_name_another_method": ["In the search for starts this pair at +2 lay above its separated parts at every Fermi level, so there it isn't bound, and would last only while they can't move.", "In DD-r²SCAN the carrier moves to other atoms on the way to the valence band, and the curves follow it. Its first orbital might give a lower barrier.", "In r²SCAN the level lies outside the gap, so one of the two charges would give up its carrier to a band."]}, "run_times": ["HSE06 relaxation and search for lower electronic states in our DFT code, 3 runs (190 atoms): 26 to 36 s each on one H100.", "HSE06 in our DFT code: both charges' relaxations, the points of both curves, and the searches for lower electronic states (190 atoms): 187 s on one H100.", "HSE06 relaxation of the perfect supercell, and band edges in the primitive cell, in our DFT code (190 atoms): 22 s on one H200.", "HSE06 electron–phonon couplings with the band edges in our DFT code (190 atoms): 143 s on one H100.", "DD-r²SCAN in our DFT code: both charges' relaxations, the points of both curves, and the searches for lower electronic states (190 atoms): 289 s on one H100.", "DD-r²SCAN relaxation of the perfect supercell, and band edges in the primitive cell, in our DFT code (190 atoms): 14 s on one H200.", "HISS in our DFT code: both charges' relaxations, the points of both curves, and the searches for lower electronic states (190 atoms): 318 s on one H100.", "HISS relaxation of the perfect supercell, and band edges in the primitive cell, in our DFT code (190 atoms): 28 s on one H200.", "r²SCAN in our DFT code: both charges' relaxations, the points of both curves, and the searches for lower electronic states (190 atoms): 1,167 s on 32 vCPUs (AMD EPYC 9755).", "r²SCAN relaxation of the perfect supercell, and band edges in the primitive cell, in our DFT code (190 atoms): 12 s on 32 vCPUs (AMD EPYC)."]}